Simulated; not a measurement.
{"formula": "MgCoBO4", "space_group": "Pnma", "property": "band gap", "method": {"name": "HSE06, without phonons or spin–orbit coupling, but for the values that name the coupling", "program": "dft", "known_error": "In our tests on eight compounds of Cr, Fe, Co or Ni without moments, HSE06's gap was always wider than the measured one, by 0.5 to 2.3 eV, about as much as it lay above plain r²SCAN's."}, "notes": ["If this gap lies between the filled and the empty d levels of Co, HSE06 may overstate it, since in pyrite it sets such levels over 1 eV farther apart than GW does (Zhang and Jiang, 2021, Front. Chem. 9, 747972).", "HSE06's band edges were sought on its k-mesh, at points where the ground state's bands lie at or near their edges, and where its own levels pointed to a narrower gap. So a place that symmetry doesn't fix is usually taken from those bands, and is only rough.", "Coordinates of k are in the reciprocal axes of the conventional cell."], "structure": {"cell": {"a": 9.839, "b": 5.68, "c": 4.321}, "sites": [["Mg", "4c", 0.2264, 0.25, 0.4896], ["Co", "4a", 0, 0, 0], ["B", "4c", 0.4141, 0.25, 0.9152], ["O", "4c", 0.0535, 0.25, 0.7422], ["O", "4c", 0.4174, 0.25, 0.2523], ["O", "8d", 0.15, 0.5398, 0.2777]], "relaxed_in": "r²SCAN+U (U = 2.3 eV on Co)", "starting_structure": "a guess, made by putting other elements into another crystal's structure, and relaxing or resizing it with learned potentials"}, "values": {"band_gap_eV": 4.4, "gap_type": "indirect", "valence_top_at": "zone-boundary point k = (0, 0.5, 0.5)", "conduction_bottom_at": "zone-boundary point k = (0.5, 0, 0.5)", "least_direct_gap_eV": 4.51, "least_direct_gap_at": "near k = (0, 0, 0.45)", "band_gap_with_spin_orbit_eV": 4.39}, "ground_state": {"method": "r²SCAN+U", "program": "dft", "energy_above_hull_meV_per_atom": 0, "band_gap_eV": 2.99, "magnetic_order": "none"}, "notes_on_the_results": {"notes": ["The gap with spin–orbit coupling is HSE06's, less the 0.01 eV that the coupling takes from the gap in r²SCAN on this structure."]}, "run_times": {"this_property": ["HSE06 single point with band energies (28 atoms, 48 k-points, bands at 2 k-points): 23 s on 16 vCPUs (AMD EPYC).", "r²SCAN single point (28 atoms, 40 k-points): 13 s on 4 vCPUs (Intel Xeon).", "r²SCAN single point (28 atoms, 168 k-points): 8 s on 16 vCPUs (Intel Xeon).", "r²SCAN single point with band energies (28 atoms, 40 k-points, bands at 79 k-points): 8 s on 16 vCPUs (AMD EPYC).", "r²SCAN single point with band energies (28 atoms, 40 k-points, bands at 23 k-points): 20 s on 4 vCPUs (Intel Xeon).", "r²SCAN+SOC single point with band energies (28 atoms, 40 k-points, with a search for the band edges over many further k-points): 14 s on 16 vCPUs (AMD EPYC).", "Together these used 16 vCPU-minutes.", "Of these, the runs added for a hybrid functional (methods run: HSE06) used 6.1 vCPU-minutes.", "Of these, the runs added for a study of the band edges with spin–orbit coupling (methods run: r²SCAN, r²SCAN+SOC) used 10 vCPU-minutes.", "A calculation may also rest on runs that weren't added for it."]}}